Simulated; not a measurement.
{"material": "amorphous SiO₂/largely crystalline HfO₂ with an oxide layer of 50% La and 50% Lu, at 10.9×10¹⁴ cations/cm²", "family": "thinner and thicker dipole layers between amorphous silica and largely crystalline hafnia", "design": {"dopant": "La", "codopant": "Lu", "share": 50, "cations": 12}, "added_cations_1e14_per_cm2": {"La": 5.44, "Lu": 5.44}, "method": "Learned potentials made this structure. NEP89 quenched the two films, and PET-MAD relaxed them, and then, with every mass set to 25 u, melted the middle of the stack at 5000 K, held it at 3200 K for 4.5 ps, cooled it to 1400 K in 9 ps and then to 100 K, and relaxed it. r²SCAN at 500 eV (PAW, Γ point, dipole correction) then relaxed it for up to 12 steps, towards 0.12 eV/Å. Atoms tagged 0 stayed where the potentials put them, and those tagged 2 moved as one body. The undoped stacks' and crystalline oxides' values were calculated beforehand in the DFT code, with the same PAW files. A threshold shift is the vacuum step of a blank, which is the same stack with a layer of HfO₂, less this stack's. The blank's layer has as many cations as this one. What HSE06 adds to the blank is taken from a blank with eight. No cell was tested for whether bonds still join the silica to the hafnia.", "check_against_measurements": "At this dose the method failed its check. With La, Al and Y, mean shifts from the blank were 0.37 V off, where predicting no shift gives 0.29, though the three came out in the measured order. From the stack with no layer, which wasn't the check's zero, they were 0.20 V off. The measured values were interpolated or scaled from other doses, and the other elements and quantities are unchecked at this one. Measured with La alone, in other stacks: −55 mV for each 10¹⁴/cm² (Suarez-Segovia et al., IEEE Electron Device Letters), and −0.35 V from a cap of unknown dose (Sato et al., VLSI Symposium 2008). No measured shift was compared for Lu.", "limits": "There is no silicon channel, gate metal or fixed charge, and the layer was put at the interface by hand. The potentials have no explicit long-range electrostatics. PET-MAD's energies favour large dipoles more than r²SCAN's do, so it probably exaggerates differences between layers. The slab's free faces can set its gap. The melt's height is fixed by an assumed volume for each oxide, which the added thickness mostly repeats.", "note": "This is one small glass. Its step scatters from glass to glass by 0.6 to 1.2 V, depending on the layer, so only the mean of many is a prediction. A state's shares are as the DFT code divides it among the atoms, and another division would give other shares.", "zero_of_the_shifts": "The blank only adds HfO₂ to HfO₂, which should shift nothing, yet its vacuum step lies 0.41 ± 0.05 V from that of the stack with no layer, for an unknown cause. So the zero of these shifts is unsure by about that much, and those from the blank were mostly more negative than the measured ones.", "threshold_shift_of_all_cells_V": {"mean": -0.626, "standard_error": 0.07, "cells": 127, "mean_from_the_stack_with_no_layer": -0.213}, "r2SCAN": {"vacuum_step_hafnia_less_silica_eV": -1.836, "slab_gap_eV": 3.695, "highest_filled_state_shares": {"O": 0.9, "Si": 0.04, "Hf": 0.0, "La": 0.0, "Lu": 0.06}, "lowest_empty_state_shares": {"O": 0.4, "Si": 0.0, "Hf": 0.6, "La": 0.0, "Lu": 0.0}, "threshold_shift_V": -0.11, "largest_force_left_eV_per_angstrom": 0.087, "dopants": {"La": {"effective_coordination_number": 5.57, "oxygen_bond_angstrom": 2.427, "share_of_its_oxygens_on_Si": 0.45, "share_of_its_oxygens_on_Hf": 0.55}, "Lu": {"effective_coordination_number": 5.37, "oxygen_bond_angstrom": 2.209, "share_of_its_oxygens_on_Si": 0.43, "share_of_its_oxygens_on_Hf": 0.54}}, "Si_O_Si_bridges": 40, "oxygens_on_one_Si": 16, "O_O_bonds": 0}, "structure_from_the_learned_potentials": {"cell_angstrom": [10.5, 10.5, 31.0], "elements": "O O O O O Si O Si O O O O Si O Si O Si O Si O O O O Si O Si Si Si O Si O O O Si O Si Si O Si Si O O Si O O Si O Si O O O O O O O Si Si O O O O Si O O O O O O Si O O Si O O O O Hf O Hf Hf Hf Hf O O O O O O O Hf O O O O O O Hf O Hf Hf O O O O O O Hf O O O O Hf O Hf O O O Hf O Hf O O O O Hf O O O O O Hf Hf Hf O O Hf Hf O O Hf O Hf Hf Hf La O O La O O O O La La O Lu O O Lu La O Lu O O O Lu La O Lu Lu O O O O", "tags": "111010001010100110011111111010010001111111010010001100111010000001000010112111222221212221211121221211112122112121212222221122122212111112112112111111111111111111111111111111", "positions_angstrom": [[4.944, 0.916, 10.622], [2.311, 7.635, 9.894], [5.181, 6.828, 10.722], [7.817, 4.798, 8.118], [0.368, 4.153, 12.215], [1.522, 1.25, 6.368], [5.402, 3.393, 7.861], [4.64, 0.647, 6.499], [1.114, 0.082, 10.654], [2.52, 8.545, 5.547], [4.197, 4.516, 9.944], [1.077, 5.396, 6.848], [4.947, 10.377, 9.436], [9.558, 6.74, 8.079], [8.636, 4.002, 6.962], [9.446, 1.051, 9.485], [2.096, 7.394, 11.504], [3.071, 0.876, 6.253], [10.462, 2.067, 8.721], [0.507, 6.206, 16.833], [8.886, 0.809, 15.154], [7.478, 6.912, 9.5], [4.993, 2.436, 14.974], [10.076, 5.59, 11.925], [10.102, 1.728, 11.958], [7.833, 10.078, 15.05], [1.138, 7.464, 17.646], [1.106, 8.886, 6.265], [9.227, 5.693, 13.314], [4.436, 5.568, 5.866], [0.708, 10.421, 5.805], [0.699, 2.952, 9.886], [4.964, 9.688, 5.865], [10.241, 6.297, 6.66], [1.336, 2.779, 5.762], [7.932, 9.562, 12.257], [4.388, 5.519, 11.258], [9.292, 9.622, 11.384], [4.904, 0.831, 14.667], [10.1, 0.412, 10.876], [2.978, 6.042, 11.828], [9.308, 5.347, 10.457], [2.011, 4.146, 6.394], [2.531, 8.69, 12.314], [1.316, 8.785, 7.891], [4.153, 4.334, 8.346], [3.642, 0.376, 15.556], [5.995, 3.208, 6.337], [0.04, 7.7, 5.882], [4.352, 5.691, 7.487], [0.564, 6.856, 11.774], [8.252, 9.085, 13.804], [7.597, 3.036, 6.231], [9.241, 5.176, 5.993], [3.347, 9.987, 9.594], [0.871, 2.76, 11.492], [6.422, 7.77, 10.336], [9.753, 3.099, 7.703], [7.049, 8.326, 11.714], [5.626, 4.54, 5.472], [3.855, 8.33, 7.786], [4.02, 8.399, 6.156], [4.667, 7.1, 5.42], [5.421, 1.825, 5.733], [1.115, 1.322, 7.912], [2.24, 2.238, 12.094], [2.792, 3.655, 7.747], [5.012, 0.698, 8.083], [2.661, 8.774, 8.809], [3.067, 4.83, 5.352], [5.162, 4.685, 12.405], [8.626, 5.834, 9.048], [2.02, 8.419, 21.668], [0.444, 0.324, 19.972], [2.182, 2.031, 25.646], [5.641, 10.434, 21.975], [3.753, 9.696, 21.517], [2.207, 0.489, 22.013], [7.432, 8.429, 25.219], [2.181, 5.842, 24.124], [0.432, 8.43, 25.222], [0.432, 3.178, 25.222], [7.432, 6.956, 23.831], [0.023, 5.123, 19.603], [0.431, 9.68, 23.637], [4.385, 7.914, 20.876], [0.433, 1.707, 23.832], [5.683, 7.284, 25.646], [0.432, 4.43, 23.639], [0.484, 4.12, 17.522], [9.18, 9.723, 25.593], [1.146, 8.856, 16.836], [8.987, 0.08, 18.236], [6.83, 5.524, 15.999], [9.181, 2.031, 25.645], [4.083, 5.487, 19.799], [3.933, 8.428, 25.223], [7.431, 1.706, 23.831], [5.989, 2.003, 19.081], [5.681, 5.842, 24.124], [4.586, 0.701, 13.113], [9.19, 5.659, 21.881], [5.867, 5.566, 21.954], [9.404, 8.385, 21.235], [2.182, 7.282, 25.648], [9.169, 0.379, 21.953], [5.681, 0.593, 24.121], [9.182, 7.282, 25.647], [9.198, 3.046, 21.249], [7.454, 5.387, 19.835], [3.93, 4.428, 23.64], [0.458, 9.621, 21.558], [7.431, 9.679, 23.636], [5.72, 6.707, 20.086], [3.93, 9.678, 23.638], [7.303, 3.314, 13.734], [2.179, 9.724, 25.596], [2.181, 0.593, 24.122], [0.432, 6.957, 23.832], [9.182, 0.594, 24.12], [5.682, 2.033, 25.646], [5.681, 4.474, 25.598], [7.34, 0.521, 20.049], [7.207, 8.187, 20.17], [7.432, 3.178, 25.222], [3.932, 1.706, 23.833], [1.721, 2.986, 20.864], [3.931, 6.955, 23.835], [7.43, 4.429, 23.638], [2.179, 4.473, 25.599], [7.511, 4.247, 21.553], [9.182, 5.843, 24.123], [7.535, 9.694, 21.533], [9.109, 4.285, 16.563], [5.702, 0.25, 18.02], [9.187, 1.497, 19.773], [2.131, 1.454, 19.538], [9.181, 4.472, 25.595], [2.016, 5.517, 21.894], [0.366, 4.288, 21.45], [5.682, 9.724, 25.595], [9.22, 6.769, 19.921], [7.529, 4.699, 17.767], [3.932, 3.178, 25.223], [6.005, 2.3, 12.016], [3.128, 10.099, 19.641], [6.274, 0.028, 15.07], [0.124, 0.495, 16.797], [6.206, 2.91, 20.969], [3.833, 4.711, 15.626], [8.504, 6.703, 18.012], [2.337, 1.113, 17.591], [9.367, 3.058, 14.158], [8.834, 6.75, 15.501], [7.916, 2.804, 18.708], [4.116, 5.452, 17.559], [0.5, 7.651, 19.176], [0.864, 2.897, 15.866], [5.621, 4.457, 14.541], [3.953, 3.769, 21.378], [8.013, 8.964, 16.239], [2.448, 6.894, 20.302], [5.503, 7.258, 18.174], [2.709, 7.158, 18.027], [5.672, 3.791, 17.96], [7.275, 9.313, 18.215], [3.698, 9.556, 17.465], [5.926, 9.104, 9.526], [3.02, 2.72, 16.106], [2.946, 0.204, 11.728], [2.456, 4.007, 17.819], [4.065, 2.097, 19.715], [0.156, 2.402, 18.583], [7.357, 0.54, 12.306]]}, "structure_after_r2SCAN": {"cell_angstrom": [10.5, 10.5, 31.0], "elements": "O O O O O Si O Si O O O O Si O Si O Si O Si O O O O Si O Si Si Si O Si O O O Si O Si Si O Si Si O O Si O O Si O Si O O O O O O O Si Si O O O O Si O O O O O O Si O O Si O O O O Hf O Hf Hf Hf Hf O O O O O O O Hf O O O O O O Hf O Hf Hf O O O O O O Hf O O O O Hf O Hf O O O Hf O Hf O O O O Hf O O O O O Hf Hf Hf O O Hf Hf O O Hf O Hf Hf Hf La O O La O O O O La La O Lu O O Lu La O Lu O O O Lu La O Lu Lu O O O O", "tags": "111010001010100110011111111010010001111111010010001100111010000001000010112111222221212221211121221211112122112121212222221122122212111112112112111111111111111111111111111111", "positions_angstrom": [[4.94, 0.887, 10.64], [2.314, 7.64, 9.89], [5.15, 6.863, 10.661], [7.817, 4.798, 8.118], [0.352, 4.211, 12.203], [1.522, 1.25, 6.368], [5.402, 3.393, 7.861], [4.64, 0.647, 6.499], [1.093, 0.085, 10.686], [2.52, 8.545, 5.547], [4.189, 4.522, 9.944], [1.077, 5.396, 6.848], [4.94, 10.378, 9.431], [9.558, 6.74, 8.079], [8.636, 4.002, 6.962], [9.444, 1.06, 9.493], [2.089, 7.429, 11.497], [3.071, 0.876, 6.253], [10.462, 2.067, 8.721], [0.323, 6.482, 16.793], [8.77, 0.997, 15.057], [7.482, 6.918, 9.51], [4.885, 2.615, 15.035], [10.066, 5.649, 11.906], [10.089, 1.78, 11.956], [7.724, 10.263, 15.014], [0.936, 7.746, 17.607], [1.106, 8.886, 6.265], [9.195, 5.778, 13.276], [4.436, 5.568, 5.866], [0.708, 10.421, 5.805], [0.682, 2.98, 9.875], [4.964, 9.688, 5.865], [10.241, 6.297, 6.66], [1.336, 2.779, 5.762], [7.864, 9.635, 12.238], [4.357, 5.57, 11.224], [9.259, 9.667, 11.426], [4.8, 1.025, 14.688], [10.084, 0.445, 10.904], [2.954, 6.069, 11.817], [9.29, 5.346, 10.458], [2.011, 4.146, 6.394], [2.542, 8.714, 12.314], [1.316, 8.785, 7.891], [4.153, 4.334, 8.346], [3.502, 0.564, 15.527], [5.995, 3.208, 6.337], [0.04, 7.7, 5.882], [4.352, 5.691, 7.487], [0.548, 6.911, 11.735], [8.106, 9.192, 13.814], [7.597, 3.036, 6.231], [9.241, 5.176, 5.993], [3.337, 9.995, 9.588], [0.85, 2.81, 11.483], [6.411, 7.794, 10.304], [9.753, 3.099, 7.703], [6.991, 8.388, 11.692], [5.626, 4.54, 5.472], [3.855, 8.33, 7.786], [4.02, 8.399, 6.156], [4.667, 7.1, 5.42], [5.421, 1.825, 5.733], [1.115, 1.322, 7.912], [2.23, 2.298, 12.063], [2.792, 3.655, 7.747], [5.012, 0.698, 8.083], [2.661, 8.774, 8.809], [3.067, 4.83, 5.352], [5.147, 4.77, 12.374], [8.626, 5.834, 9.048], [1.765, 8.717, 21.626], [0.227, 0.658, 19.954], [1.929, 2.312, 25.631], [5.388, 10.738, 21.966], [3.498, 9.985, 21.495], [1.957, 0.769, 22.021], [7.179, 8.71, 25.204], [1.927, 6.124, 24.109], [0.178, 8.711, 25.207], [0.179, 3.46, 25.206], [7.179, 7.237, 23.816], [-0.164, 5.424, 19.589], [0.178, 9.962, 23.622], [4.13, 8.229, 20.779], [0.179, 1.989, 23.817], [5.429, 7.565, 25.63], [0.179, 4.712, 23.624], [0.3, 4.403, 17.476], [8.926, 10.004, 25.578], [0.95, 9.136, 16.799], [8.75, 0.426, 18.228], [6.712, 5.785, 15.91], [8.927, 2.312, 25.63], [3.858, 5.767, 19.765], [3.679, 8.71, 25.208], [7.177, 1.987, 23.816], [5.769, 2.323, 19.039], [5.428, 6.124, 24.108], [4.534, 0.882, 13.127], [8.955, 5.967, 21.865], [5.629, 5.876, 21.935], [9.169, 8.713, 21.157], [1.928, 7.563, 25.633], [8.931, 0.675, 21.956], [5.427, 0.874, 24.106], [8.928, 7.563, 25.632], [8.968, 3.364, 21.237], [7.236, 5.696, 19.819], [3.676, 4.71, 23.625], [0.215, 9.946, 21.535], [7.178, 9.961, 23.621], [5.49, 7.004, 20.047], [3.676, 9.96, 23.623], [7.186, 3.434, 13.703], [1.926, 10.005, 25.581], [1.927, 0.875, 24.107], [0.178, 7.238, 23.817], [8.928, 0.875, 24.105], [5.428, 2.314, 25.631], [5.427, 4.756, 25.583], [7.108, 0.861, 20.047], [6.94, 8.513, 20.141], [7.178, 3.459, 25.207], [3.678, 1.988, 23.818], [1.492, 3.288, 20.844], [3.678, 7.236, 23.82], [7.176, 4.711, 23.623], [1.925, 4.755, 25.584], [7.28, 4.561, 21.528], [8.928, 6.124, 24.108], [7.286, 10.021, 21.499], [8.937, 4.56, 16.539], [5.499, 0.546, 18.001], [8.965, 1.826, 19.746], [1.908, 1.795, 19.469], [8.928, 4.753, 25.58], [1.782, 5.814, 21.895], [0.142, 4.584, 21.433], [5.429, 10.005, 25.58], [9.01, 7.061, 19.892], [7.34, 5.006, 17.731], [3.678, 3.459, 25.208], [5.988, 2.412, 11.951], [2.894, 10.448, 19.635], [6.163, 0.198, 15.092], [-0.083, 0.749, 16.781], [5.979, 3.235, 20.924], [3.704, 4.916, 15.577], [8.309, 6.963, 17.987], [2.132, 1.383, 17.531], [9.283, 3.261, 14.124], [8.699, 6.969, 15.454], [7.717, 3.134, 18.688], [3.913, 5.716, 17.506], [0.285, 7.935, 19.124], [0.672, 3.159, 15.823], [5.526, 4.613, 14.522], [3.727, 4.081, 21.348], [7.958, 9.22, 16.253], [2.213, 7.169, 20.276], [5.316, 7.465, 18.113], [2.502, 7.432, 17.994], [5.478, 4.104, 17.912], [7.088, 9.622, 18.183], [3.484, 9.821, 17.472], [5.929, 9.112, 9.469], [2.847, 2.956, 16.051], [2.952, 0.246, 11.721], [2.268, 4.25, 17.768], [3.846, 2.424, 19.653], [-0.044, 2.707, 18.553], [7.313, 0.619, 12.258]]}, "run_times": ["melt and quench of 2 cells with the learned potential PET-MAD, 64 runs (174 atoms): 2,757 to 5,370 s each on 4 vCPUs (AMD EPYC, Intel Xeon).", "r²SCAN relaxation, 128 runs (174 atoms): 119 to 1,285 s each on 16 vCPUs (AMD EPYC, Intel Xeon).", "HSE06 single point, 3 runs (174 atoms): 583 to 1,109 s each on 16 vCPUs (AMD EPYC, Intel Xeon)."]}